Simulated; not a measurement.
{"formula": "SrCd2Sb2", "space_group": "P-3m1", "property": "refractive index and optical absorption", "method": {"name": "r²SCAN+rVV10 by independent particles, moved to HSE06's gap, without excitons, local fields, phonons or spin–orbit coupling", "program": "dft", "known_error": "In our tests on 54 crystals with direct gaps over 1.2 eV, it missed the refractive index measured below the gap by 3% on average, while Abbe numbers were about a quarter too high, and absorption near the edge was often only half the measured."}, "notes": ["If p, d or f levels of Sb form a band edge, spin–orbit coupling mixes them, which can brighten a weak or forbidden transition, though not one that parity forbids, and can shrink the spread between polarisations.", "Coordinates of k are in the reciprocal axes of the conventional cell.", "The remaining notes are on the crystal's structure and ground state.", "The ground state's two gaps alone don't show whether spin–orbit coupling has inverted the bands.", "With spin–orbit coupling a gap in r²SCAN+rVV10 is usually too narrow, unless the bands are inverted, so it needn't be nearer the real one than the gap without."], "caution": "Some of these results are doubtful; see the notes after them.", "structure": {"cell": {"a": 4.723, "c": 7.816}, "sites": [["Sr", "1a", 0, 0, 0], ["Cd", "2d", "1/3", "2/3", 0.3691], ["Sb", "2d", "1/3", "2/3", 0.7496]], "relaxed_in": "r²SCAN+rVV10", "starting_structure": "a measured one from the Crystallography Open Database"}, "values": {"refractive_index_at_long_wavelengths": 3.52, "electronic_permittivity": 12.4, "refractive_index_at_589_nm": 4.22, "refractive_index_at_589_nm_by_polarisation": {"across c": 4.22, "along c": 4.23}, "birefringence_at_long_wavelengths": 0.193, "birefringence_at_589_nm": 0.004, "abbe_number": null, "onset_of_direct_absorption_at_1_per_μm_eV": 0.85, "onset_above_band_gap_eV": 0.21, "onset_of_direct_absorption_at_10_per_μm_eV": 1.92, "direct_absorption_at_589_nm_per_μm": 14, "efficiency_of_an_ideal_solar_cell_0.5_μm_thick_by_direct_absorption_percent": 17.8}, "ground_state": {"method": "r²SCAN+rVV10", "program": "dft", "energy_above_hull_meV_per_atom": 0, "magnetic_order": "none"}, "notes_on_the_results": {"notes": ["Every transition is moved up by 0.25 eV, which makes the least direct gap 0.68 eV, as in HSE06. The band gap in HSE06 is 0.64 eV, and without phonons nothing is absorbed between the two.", "The transition across r²SCAN+rVV10's least direct gap, at a point near k = (0.01, 0, 0.07), is weak: its Kane energy 2|p|²/m is 0.59 eV, as a mean over polarisations (0.89 across c and 0.00 along c). That is summed over the 2 transitions within about 0.03 eV of the lowest. The first transition at that point whose mean Kane energy is 1 eV or more lies 0.83 eV higher.", "Some polarisation reaches 1 per μm at 0.82 eV, and at 1.52 eV all of them do, a spread of 0.70 eV. By axis, it is first reached at 0.82 eV across c and 1.52 eV along c.", "Up to 8 eV, the mean ε₂, smoothed, has a peak of 23 at 3.5 eV.", "Light of 589 nm lies above the direct gap, so the index there is the real part of a complex one, which we haven't tested and which can change fast with the wavelength. The mean index rises by 0.4288 from 656 to 486 nm, for an Abbe number of 7.5, which doesn't count, since the crystal absorbs at or near those wavelengths.", "Sunlight (AM1.5G) offers 61.1 mA/cm² above the band gap of 0.64 eV, of which a film 500 nm thick on a mirror, with no reflection at its front, absorbs 52.7. With only the radiative loss of a perfect absorber with that gap, a film's efficiency would be 17.8%.", "Spin–orbit coupling, which is left out, narrows the least direct gap by 0.24 eV, and may move the onsets by as much. A solar cell's efficiency could be far from this one.", "The onsets share the error of HSE06's gap. In our tests on 27 semiconductors to which it gave under 1 eV, HSE06 missed the measured gap by 0.2 eV on average.", "The remaining notes are on the crystal's structure and ground state.", "In r²SCAN+rVV10, a gap as narrow as this crystal's is often half the real one, or less."]}, "run_times": {"this_property": ["HSE06 single point with band energies (5 atoms, 144 k-points, bands at 3 k-points): 19 s on 16 vCPUs (AMD EPYC).", "r²SCAN+rVV10 single point with independent-particle optics, 2 runs (5 atoms, 288 k-points): 15 s (1 k-point for the optics, 13 empty bands) and 2.2 min (33 empty bands) on 4 vCPUs (AMD EPYC).", "Together these used 15 vCPU-minutes."]}}